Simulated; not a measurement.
{"formula": "AlVO4", "space_group": "P6_3mc", "property": "phonon spectrum", "method": {"name": "harmonic phonons by finite displacements in r²SCAN", "program": "Our DFT code for the forces and phonopy 4.13 for the interpolation, with our own scripts for the force constants and sums", "known_error": "In our tests of r²SCAN, 11 of 136 crystals with a measured structure had an imaginary mode, and in 7 crystals whose lowest mode was at 20i to 73i cm⁻¹, VASP's lay within 9 cm⁻¹ of it."}, "notes": ["The force constants are from frozen waves at 4 distinct wavevectors, on a superlattice that is at least 11 Å across.", "The LO–TO splitting is from Born charges and ε∞ found by perturbation theory in our DFT code with r²SCAN.", "The optical frequencies at Γ are without the shift of the longitudinal modes.", "The zone's boundary is listed only where a wave doubles the cell.", "The dispersion's lines are in the reciprocal axes of the conventional cell, and run from Γ up to the wave that doubles the primitive cell. A point with * is interpolated, which is least sure for the lowest branches, and can make a real mode imaginary. At ζ = 0 the longitudinal modes have their shift for that direction.", "A negative frequency is an imaginary one.", "The remaining notes are on the crystal's structure and ground state.", "In our tests on thirteen oxides of pentavalent V, the gap in r²SCAN was from 13% narrower than the measured one to 30% wider, and more often wider."], "caution": "Some of these results are doubtful; see the notes after them.", "values": {"has_imaginary_modes": true, "most_imaginary_frequency_cm-1": -20, "most_imaginary_at": "Γ", "highest_frequency_cm-1": 1085, "optical_frequencies_at_gamma_cm-1": [-20, -17, -17, -16, -11, -11, 198, 198, 253, 274, 274, 321, 321, 334, 342, 342, 359, 361, 361, 545, 560, 560, 560, 566, 566, 913, 913, 914, 916, 916, 1055, 1070, 1077], "highest_longitudinal_frequency_at_gamma_cm-1": 1083, "frequencies_at_zone_boundary_cm-1": {"A": [-18, -18, -10, -10, -10, -10, 121, 121, 121, 121, 157, 157, 308, 308, 308, 308, 350, 350, 350, 350, 376, 376, 559, 559, 563, 563, 563, 563, 915, 915, 915, 915, 1063, 1063, 1079, 1079], "M": [-16, -10, -6, 99, 117, 153, 168, 185, 198, 214, 232, 233, 270, 273, 278, 288, 298, 308, 342, 345, 366, 412, 481, 523, 566, 570, 573, 583, 915, 916, 918, 920, 1071, 1076, 1077, 1085], "L": [-10, -10, 28, 28, 121, 121, 199, 199, 201, 201, 243, 243, 273, 273, 282, 282, 317, 317, 321, 321, 387, 387, 517, 517, 569, 569, 570, 570, 916, 916, 917, 917, 1075, 1075, 1080, 1080]}, "dispersion_cm-1": {"(ζ, 0, 0)": {"ζ = 0": [-20, -17, -17, -16, -11, -11, 0, 0, 0, 198, 198, 253, 274, 274, 321, 321, 334, 342, 342, 359, 361, 390, 545, 560, 560, 566, 566, 577, 913, 913, 914, 916, 1055, 1070, 1077, 1083], "ζ = 1/4*": [-18, -14, -10, 53, 69, 120, 122, 142, 145, 186, 199, 211, 273, 295, 310, 317, 318, 323, 346, 350, 375, 382, 495, 555, 562, 563, 570, 592, 914, 914, 917, 920, 1064, 1072, 1076, 1082], "ζ = 1/2": [-16, -10, -6, 99, 117, 153, 168, 185, 198, 214, 232, 233, 270, 273, 278, 288, 298, 308, 342, 345, 366, 412, 481, 523, 566, 570, 573, 583, 915, 916, 918, 920, 1071, 1076, 1077, 1085]}, "(ζ, ζ, 0)": {"ζ = 0": [-20, -17, -17, -16, -11, -11, 0, 0, 0, 198, 198, 253, 274, 274, 321, 321, 334, 342, 342, 359, 361, 390, 545, 560, 560, 566, 566, 577, 913, 913, 914, 916, 1055, 1070, 1077, 1083], "ζ = 1/3*": [-6, 120, 120, 139, 139, 159, 170, 170, 174, 186, 186, 217, 277, 295, 299, 306, 306, 310, 310, 355, 390, 390, 471, 471, 568, 568, 591, 606, 917, 917, 922, 930, 1071, 1071, 1076, 1076], "ζ = 1/2": [-16, -10, -6, 99, 117, 153, 168, 185, 198, 214, 232, 233, 270, 273, 278, 288, 298, 308, 342, 345, 366, 412, 481, 523, 566, 570, 573, 583, 915, 916, 918, 920, 1071, 1076, 1077, 1085]}, "(0, 0, ζ)": {"ζ = 0": [-20, -17, -17, -16, -11, -11, 0, 0, 0, 198, 198, 253, 274, 274, 321, 321, 334, 342, 342, 361, 361, 389, 545, 560, 560, 566, 566, 578, 913, 913, 916, 916, 1055, 1070, 1077, 1082], "ζ = 1/4*": [-19, -17, -11, -11, -9, -9, 61, 61, 81, 173, 173, 220, 289, 289, 318, 318, 344, 344, 353, 358, 358, 386, 548, 561, 561, 565, 565, 572, 914, 914, 916, 916, 1057, 1068, 1077, 1081], "ζ = 1/2": [-18, -18, -10, -10, -10, -10, 121, 121, 121, 121, 157, 157, 308, 308, 308, 308, 350, 350, 350, 350, 376, 376, 559, 559, 563, 563, 563, 563, 915, 915, 915, 915, 1063, 1063, 1079, 1079]}}, "density_of_states": {"bin_width_cm-1": 100, "percent_of_modes": [12, 16, 14, 19, 3, 14, 0, 0, 0, 11, 11], "percent_imaginary": 1.1}, "mean_frequency_cm-1": null, "zero_point_energy_meV_per_atom": null, "vibrational_entropy_J_per_K_mol_atoms": null, "isochoric_heat_capacity_J_per_K_mol_atoms": null}, "structure": {"cell": {"a": 5.624, "c": 9.169}, "sites": [["Al", "2b", "1/3", "2/3", 0], ["V", "2b", "1/3", "2/3", 0.3754], ["O", "2b", "1/3", "2/3", 0.1903], ["O", "6c", 0.4977, 0.5023, 0.4369]], "relaxed_in": "r²SCAN", "starting_structure": "a calculated one from the Open Quantum Materials Database"}, "ground_state": {"method": "r²SCAN", "program": "our DFT code", "energy_above_hull_meV_per_atom": 39, "magnetic_order": "none"}, "notes_on_the_results": {"notes": ["There are imaginary modes at 4 of the 4 wavevectors that were calculated. The lowest calculated mode is 20i cm⁻¹ at Γ. It has 100% of its kinetic energy on O, and moves the atoms mostly perpendicular to c. O moves furthest. So the crystal would probably distort at 0 K, unless zero-point motion prevents it. Heat can make such a structure stable, which harmonic phonons can't show.", "The sums over the modes don't count as values, since they need every mode to be real. With every imaginary mode, which is 1.1% of all, taken as a real one of the same size, the sums over the zone give a mean frequency of 445 cm⁻¹, a zero-point energy of 82.8 meV per atom, and at 298 K an entropy of 21.0 and a heat capacity of 17.1 J/(K·mol of atoms). The lowest gap in the spectrum runs from 253 to 270 cm⁻¹.", "The remaining notes are on the crystal's structure and ground state.", "The crystal lies 39 meV per atom above another structure of this formula, one from the Materials Project in space group P-1."]}, "run_times": {"this_property": ["Our DFT code, r²SCAN single point, 11 runs (12 atoms, 4×4×4 k-mesh): 16 to 32 s each on 4 vCPUs (AMD EPYC), summing to 4.8 min.", "Our DFT code, r²SCAN single point, 27 runs (24 atoms, 32 k-points): 9 to 24 s each on 16 vCPUs (AMD EPYC), summing to 6.9 min.", "Our DFT code, r²SCAN DFPT permittivity and Born charges with their ground state (12 atoms, 48 k-points, further k-points of its own for the field's response): 15 s on 16 vCPUs (AMD EPYC).", "phonopy, phonon spectrum and thermal properties from given force constants (12 atoms): 3 s on 4 vCPUs (AMD EPYC).", "phonopy, phonon density of states from given force constants (12 atoms): 2 s on 4 vCPUs (AMD EPYC).", "phonopy, phonon dispersion from given force constants (12 atoms): 2 s on 4 vCPUs (AMD EPYC).", "Together these used 2.2 vCPU-hours."]}}